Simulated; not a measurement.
{"formula": "Pd5ZnSe", "space_group": "P4/mmm", "property": "Seebeck coefficient against doping and temperature", "of": {"carriers": "holes"}, "method": {"name": "Boltzmann equation at a constant relaxation time, on HSE06's bands with spin–orbit coupling, as our own script fitted them to its levels and r²SCAN's", "program": "The DFT code and BoltzTraP2 26.3.1", "known_error": "In our tests on five undoped semimetals at 300 K, it had the wrong sign in two, and missed the measured coefficients by 8 to 79 μV/K, while it gave another, Fe₂VAl, a false gap of about 1 eV. In later tests with the DFT code on ScAs and WSi₂, whose bands overlap by over 1 eV, it had the right signs, and missed their small coefficients by up to 7 μV/K. Our only test on a doped crystal whose bands overlap by over 0.1 eV in r²SCAN was Cu₃SbSe₄, which is really a semiconductor, and there it missed measured coefficients by up to 370 μV/K."}, "notes": ["Each mass is that of one parabolic band with as many holes and the same conductivity or Seebeck coefficient. Those are of the holes alone, and count the undoped crystal's own among them.", "The values without an axis are for grains of all orientations side by side.", "While one sign of carrier conducts, the coefficient depends on how the relaxation time changes with energy, and not on its length. The second set of values has scattering in proportion to the density of states, which in doped crystals missed measurements by more, nearly always falling short, and sometimes had the wrong sign. Among undoped semimetals it had the measured sign in CoSi, NbP, NbAs, TaAs and ScAs, but on r²SCAN's bands not in Fe₂VAl.", "Doping only moves the Fermi level in the static crystal's bands, which is crude at 10²¹ per cm³. Phonon drag and polarons are left out, and whether the crystal can be so doped or so heated isn't calculated."], "caution": "Some of these results are doubtful; see the notes after them.", "structure": {"cell": {"a": 3.955, "c": 6.997}, "sites": [["Pd", "1a", 0, 0, 0], ["Pd", "4i", 0, 0.5, 0.2708], ["Zn", "1c", 0.5, 0.5, 0], ["Se", "1b", 0, 0, 0.5]], "relaxed_in": "r²SCAN", "starting_structure": "a calculated one from the Materials Project"}, "values": {"net_doping_per_cm3": [1e+18, 1e+19, 1e+20, 1e+21], "seebeck_coefficient_microvolt_per_K": {"300 K": [12, 12, 12, 12], "600 K": [24, 24, 24, 24], "900 K": [34, 34, 35, 35]}, "seebeck_coefficient_with_scattering_by_density_of_states_microvolt_per_K": {"300 K": [18, 18, 16, 9], "600 K": [29, 29, 28, 21], "900 K": [34, 34, 33, 28]}, "seebeck_coefficient_by_axis_microvolt_per_K": {"a": {"300 K": [11, 11, 12, 14], "600 K": [21, 21, 21, 26], "900 K": [29, 29, 30, 36]}, "c": {"300 K": [13, 13, 12, 10], "600 K": [28, 27, 27, 22], "900 K": [41, 41, 40, 35]}}, "conductivity_over_relaxation_time_1e18_per_ohm_m_s": {"300 K": [190, 190, 190, 220], "600 K": [190, 190, 200, 220], "900 K": [200, 200, 200, 220]}, "conductivity_over_relaxation_time_by_axis_1e18_per_ohm_m_s": {"a": {"300 K": [150, 150, 150, 170], "600 K": [150, 150, 150, 170], "900 K": [160, 160, 160, 180]}, "c": {"300 K": [280, 280, 290, 320], "600 K": [280, 280, 280, 320], "900 K": [280, 280, 280, 320]}}, "undoped_seebeck_coefficient_microvolt_per_K": {"300 K": 12, "600 K": 24, "900 K": 34}, "undoped_seebeck_coefficient_with_scattering_by_density_of_states_microvolt_per_K": {"300 K": 18, "600 K": 29, "900 K": 34}, "undoped_seebeck_coefficient_by_axis_microvolt_per_K": {"a": {"300 K": 11, "600 K": 21, "900 K": 29}, "c": {"300 K": 13, "600 K": 28, "900 K": 41}}, "undoped_conductivity_over_relaxation_time_1e18_per_ohm_m_s": {"300 K": 190, "600 K": 190, "900 K": 200}, "undoped_conductivity_over_relaxation_time_by_axis_1e18_per_ohm_m_s": {"a": {"300 K": 150, "600 K": 150, "900 K": 160}, "c": {"300 K": 280, "600 K": 280, "900 K": 280}}, "undoped_carriers_of_each_sign_per_cm3": {"300 K": 1.2e+21, "600 K": 1.3e+21, "900 K": 1.4e+21}, "fermi_level_below_the_valence_band_top_eV": {"300 K": [0.44, 0.44, 0.45, 0.53], "600 K": [0.45, 0.45, 0.45, 0.53], "900 K": [0.45, 0.45, 0.45, 0.52]}, "conductivity_mass_in_electron_masses": {"300 K": [0.24, 0.24, 0.25, 0.29], "600 K": [0.26, 0.26, 0.26, 0.3], "900 K": [0.27, 0.27, 0.28, 0.31]}, "seebeck_mass_in_electron_masses": {"300 K": [0.82, 0.82, 0.82, 0.9], "600 K": [0.87, 0.87, 0.88, 0.96], "900 K": [0.92, 0.92, 0.93, 1.0]}, "highest_power_factor_over_relaxation_time_1e10_W_per_m_K2_s": {"300 K": 3.3, "600 K": 13, "900 K": 28}, "doping_at_that_power_factor_per_cm3": {"300 K": 1e+21, "600 K": 1e+21, "900 K": 1e+21}, "seebeck_coefficient_at_that_power_factor_microvolt_per_K": {"300 K": 12, "600 K": 24, "900 K": 35}, "overlap_of_these_bands_eV": 0.93}, "ground_state": {"method": "r²SCAN", "program": "dft", "energy_above_hull_meV_per_atom": 0, "magnetic_order": "none"}, "notes_on_the_results": {"notes": ["The bands are r²SCAN's, corrected by a fit to HSE06's own levels at 54 k-points. Near the edges the fit misses a point that is left out of it by about 18 meV, on average.", "The bands have an overlap of 0.93 eV, against an overlap of 0.71 eV in r²SCAN with spin–orbit coupling. A narrow gap or an overlap can change much with the method, and these results with it.", "Within 0.3 eV of their top, the valence bands have maxima at a point near k = (0.03, 0.03, 0.25) (2 valleys) and at a point near k = (0.23, 0.23, 0.5) (4 valleys, 0.28 eV lower). Here k is in the reciprocal axes of the conventional cell. Valleys with a barrier of under 15 meV between them count as one.", "BoltzTraP2 interpolated the bands from 807 k-points that symmetry leaves distinct, and misses further points in and around the overlap by about 9 meV.", "If the real crystal has a gap, even HSE06 may leave it too narrow or closed, since the structure was relaxed without one, which can move the bonds that set it.", "The undoped crystal's own electrons and holes change the coefficient by 10 μV/K or more up to 10²¹ per cm³ at 300 K, up to 10²¹ at 600 K and up to 10²¹ at 900 K, and the second set's often at heavier doping and lower temperature too. Those values hang on the overlap, and on giving electrons and holes the same relaxation time.", "The undoped values hang on the overlap, and the coefficient above all on the assumption that electrons and holes have the same relaxation time.", "The highest power factor is sought among the dopings of 10¹⁷ to 10²¹ per cm³ that give the coefficient the carriers' own sign, and leave the Fermi level within 0.5 eV of the overlap. At 300, 600 and 900 K it is still rising at one of those limits. At 300, 600 and 900 K its coefficient is under 100 μV/K in size, so the carriers' own conduction of heat would leave a poor thermoelectric."]}, "run_times": {"this_property": ["r²SCAN+SOC single point with band energies, 14 runs (7 atoms, 486 k-points): from 12 s (bands at 8 k-points) to 35 s (bands at 126 k-points) on 16 vCPUs (AMD EPYC), summing to 4.6 min.", "Gaussian-process model of a hybrid's correction to the bands, 4 runs: 2 to 3 s each on 4 vCPUs (AMD EPYC), summing to 10 s.", "HSE06+SOC single point with band energies, 4 runs (7 atoms, 75 k-points, light settings): from 4.3 min (bands at 9 k-points) to 6.0 min (bands at 12 k-points) on 16 vCPUs (AMD EPYC), summing to 20 min.", "BoltzTraP2, band interpolation and Boltzmann transport (7 atoms, 12 bands, 807 irreducible k-points): 33 s on 4 vCPUs (AMD EPYC).", "BoltzTraP2, band interpolation and search for valleys (7 atoms, 12 bands, 807 irreducible k-points): 27 s on 4 vCPUs (AMD EPYC).", "Together these used 6.7 vCPU-hours."]}}